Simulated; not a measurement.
{"series": "A free film of monoclinic (P2₁/c) ZrO2 with (010) faces, 6 layers of cations thick, at its crystal's own lattice, with n × (HF taken up) on each face of the cell", "what_changes": "the number n", "about": "These values are gathered from the members' own records, and the series may have further members that aren't given here. A pair of members is compared in the methods that have both. The methods disagree on it if two put it in opposite orders, each by more than any stated margin, and it's otherwise too close to tell if one is within that margin. Signs are counted likewise. A percentage is null where the mean size is within the margin. Agreement between methods doesn't show that they're right.", "quantities": [{"quantity": "the mean surface energy of its two faces, against free HF at 0 K, in J/m²", "methods_and_checks": ["Single points, in VASP unless another code is named, on r²SCAN+rVV10 structures that the learned potential PET-MAD searched, at 0 K with static nuclei. One-shot HSE06 is HSE06's energy and levels on r²SCAN+rVV10's orbitals, without self-consistency. It hasn't been checked against measurements. A search with twice the effort, from another seed, found a lower form, by over 0.02 J/m², in 3 of 34 films with an ending or moved ions that keep their phase. The largest gain was 0.09 J/m², or 8% of their mean surface energy. The records give the forms so found, but a film with no such start may have missed as much."], "members": [{"member": "n = 1", "r²SCAN+rVV10": 0.429, "r²SCAN": 0.273, "PBEsol": 0.285, "LDA": 0.295, "one-shot HSE06": 0.286, "HSE06": 0.283}, {"member": "n = 2", "r²SCAN+rVV10": -0.847, "r²SCAN": -0.928, "PBEsol": -0.844, "LDA": -1.086, "one-shot HSE06": -0.821, "HSE06": -0.826}], "agreement": {"margin": 0.02, "all methods": {"on_each_member's_sign": {"agree": 2, "disagree": 0}, "on_each_pair's_order": {"agree": 1, "disagree": 0}}, "r²SCAN against r²SCAN+rVV10": {"on_each_member's_sign": {"agree": 2, "disagree": 0}, "on_each_pair's_order": {"agree": 1, "disagree": 0}, "mean_difference": -0.119, "mean_absolute_difference_as_percent_of_the_mean_size": 18.6, "mean_absolute_difference_in_changes_between_members_as_percent_of_their_mean_size": 5.9}, "PBEsol against r²SCAN+rVV10": {"on_each_member's_sign": {"agree": 2, "disagree": 0}, "on_each_pair's_order": {"agree": 1, "disagree": 0}, "mean_difference": -0.0705, "mean_absolute_difference_as_percent_of_the_mean_size": 11.5, "mean_absolute_difference_in_changes_between_members_as_percent_of_their_mean_size": 11.5}, "LDA against r²SCAN+rVV10": {"on_each_member's_sign": {"agree": 2, "disagree": 0}, "on_each_pair's_order": {"agree": 1, "disagree": 0}, "mean_difference": -0.187, "mean_absolute_difference_as_percent_of_the_mean_size": 29.2, "mean_absolute_difference_in_changes_between_members_as_percent_of_their_mean_size": 8.2}, "one-shot HSE06 against r²SCAN+rVV10": {"on_each_member's_sign": {"agree": 2, "disagree": 0}, "on_each_pair's_order": {"agree": 1, "disagree": 0}, "mean_difference": -0.0585, "mean_absolute_difference_as_percent_of_the_mean_size": 13.2, "mean_absolute_difference_in_changes_between_members_as_percent_of_their_mean_size": 13.2}, "HSE06 against r²SCAN+rVV10": {"on_each_member's_sign": {"agree": 2, "disagree": 0}, "on_each_pair's_order": {"agree": 1, "disagree": 0}, "mean_difference": -0.0625, "mean_absolute_difference_as_percent_of_the_mean_size": 13.1, "mean_absolute_difference_in_changes_between_members_as_percent_of_their_mean_size": 13.1}}}, {"quantity": "the film's energy over the compound's usual crystal, against free HF at 0 K, in meV per cation", "methods_and_checks": ["Single points, in VASP unless another code is named, on r²SCAN+rVV10 structures that the learned potential PET-MAD searched, at 0 K with static nuclei. One-shot HSE06 is HSE06's energy and levels on r²SCAN+rVV10's orbitals, without self-consistency. It hasn't been checked against measurements. A search with twice the effort, from another seed, found a lower form, by over 0.02 J/m², in 3 of 34 films with an ending or moved ions that keep their phase. The largest gain was 0.09 J/m², or 8% of their mean surface energy. The records give the forms so found, but a film with no such start may have missed as much."], "members": [{"member": "n = 1", "r²SCAN+rVV10": 119.7, "r²SCAN": 76.1, "PBEsol": 79.6, "LDA": 82.4, "one-shot HSE06": 79.6, "HSE06": 78.8}, {"member": "n = 2", "r²SCAN+rVV10": -236.2, "r²SCAN": -258.6, "PBEsol": -235.2, "LDA": -302.9, "one-shot HSE06": -228.9, "HSE06": -230.3}], "agreement": {"margin": 3.0, "all methods": {"on_each_member's_sign": {"agree": 2, "disagree": 0}, "on_each_pair's_order": {"agree": 1, "disagree": 0}}, "r²SCAN against r²SCAN+rVV10": {"on_each_member's_sign": {"agree": 2, "disagree": 0}, "on_each_pair's_order": {"agree": 1, "disagree": 0}, "mean_difference": -33.0, "mean_absolute_difference_as_percent_of_the_mean_size": 18.5, "mean_absolute_difference_in_changes_between_members_as_percent_of_their_mean_size": 6.0}, "PBEsol against r²SCAN+rVV10": {"on_each_member's_sign": {"agree": 2, "disagree": 0}, "on_each_pair's_order": {"agree": 1, "disagree": 0}, "mean_difference": -19.6, "mean_absolute_difference_as_percent_of_the_mean_size": 11.5, "mean_absolute_difference_in_changes_between_members_as_percent_of_their_mean_size": 11.5}, "LDA against r²SCAN+rVV10": {"on_each_member's_sign": {"agree": 2, "disagree": 0}, "on_each_pair's_order": {"agree": 1, "disagree": 0}, "mean_difference": -52.0, "mean_absolute_difference_as_percent_of_the_mean_size": 29.2, "mean_absolute_difference_in_changes_between_members_as_percent_of_their_mean_size": 8.3}, "one-shot HSE06 against r²SCAN+rVV10": {"on_each_member's_sign": {"agree": 2, "disagree": 0}, "on_each_pair's_order": {"agree": 1, "disagree": 0}, "mean_difference": -16.4, "mean_absolute_difference_as_percent_of_the_mean_size": 13.3, "mean_absolute_difference_in_changes_between_members_as_percent_of_their_mean_size": 13.3}, "HSE06 against r²SCAN+rVV10": {"on_each_member's_sign": {"agree": 2, "disagree": 0}, "on_each_pair's_order": {"agree": 1, "disagree": 0}, "mean_difference": -17.5, "mean_absolute_difference_as_percent_of_the_mean_size": 13.1, "mean_absolute_difference_in_changes_between_members_as_percent_of_their_mean_size": 13.1}}}, {"quantity": "the film's gap, in eV", "methods_and_checks": ["Single points, in VASP unless another code is named, on r²SCAN+rVV10 structures that the learned potential PET-MAD searched, at 0 K with static nuclei. One-shot HSE06 is HSE06's energy and levels on r²SCAN+rVV10's orbitals, without self-consistency. The crystals' ionisation energies in HSE06, one-shot or self-consistent, against 9 from photoemission on oxides and GaN: 7% off on average (our mark is 10%), and 3 are too large in size; the changes between them are 71% off (mark 50%), and 24 of 27 go the right way. This missed our marks. A search with twice the effort, from another seed, found a lower form, by over 0.02 J/m², in 3 of 34 films with an ending or moved ions that keep their phase. The largest gain was 0.09 J/m², or 8% of their mean surface energy. The records give the forms so found, but a film with no such start may have missed as much. With hydrogen on the faces, the levels depend on which of several nearly tied arrangements is lowest. In 33 of our first 94 watered films with several forms, those within 0.1 eV of each other differed by over 0.5 eV in the vacuum's step, and by up to 1.9 eV, or 30% of an ionisation energy. One-shot gaps are wider than self-consistent ones by 10% in TiO2, 32% in CeO2, and within 5% of them in our other compounds that had both."], "members": [{"member": "n = 1", "r²SCAN+rVV10": 4.35, "one-shot HSE06": 5.55, "HSE06": 5.45}, {"member": "n = 2", "r²SCAN+rVV10": 4.31, "one-shot HSE06": 5.49, "HSE06": 5.4}], "agreement": {"margin": 0.05, "all methods": {"on_each_member's_sign": {"agree": 2, "disagree": 0}, "on_each_pair's_order": {"agree": 0, "disagree": 0, "too_close_to_tell": 1}}, "one-shot HSE06 against r²SCAN+rVV10": {"on_each_member's_sign": {"agree": 2, "disagree": 0}, "on_each_pair's_order": {"agree": 0, "disagree": 0, "too_close_to_tell": 1}, "mean_difference": 1.19, "mean_absolute_difference_as_percent_of_the_mean_size": 27.5, "mean_absolute_difference_in_changes_between_members_as_percent_of_their_mean_size": null}, "HSE06 against r²SCAN+rVV10": {"on_each_member's_sign": {"agree": 2, "disagree": 0}, "on_each_pair's_order": {"agree": 0, "disagree": 0, "too_close_to_tell": 1}, "mean_difference": 1.1, "mean_absolute_difference_as_percent_of_the_mean_size": 25.3, "mean_absolute_difference_in_changes_between_members_as_percent_of_their_mean_size": null}}}, {"quantity": "the crystal's ionisation energy through the film's faces, as their mean, in eV", "methods_and_checks": ["Single points, in VASP unless another code is named, on r²SCAN+rVV10 structures that the learned potential PET-MAD searched, at 0 K with static nuclei. One-shot HSE06 is HSE06's energy and levels on r²SCAN+rVV10's orbitals, without self-consistency. The crystals' ionisation energies in HSE06, one-shot or self-consistent, against 9 from photoemission on oxides and GaN: 7% off on average (our mark is 10%), and 3 are too large in size; the changes between them are 71% off (mark 50%), and 24 of 27 go the right way. This missed our marks. A search with twice the effort, from another seed, found a lower form, by over 0.02 J/m², in 3 of 34 films with an ending or moved ions that keep their phase. The largest gain was 0.09 J/m², or 8% of their mean surface energy. The records give the forms so found, but a film with no such start may have missed as much. With hydrogen on the faces, the levels depend on which of several nearly tied arrangements is lowest. In 33 of our first 94 watered films with several forms, those within 0.1 eV of each other differed by over 0.5 eV in the vacuum's step, and by up to 1.9 eV, or 30% of an ionisation energy. One-shot gaps are wider than self-consistent ones by 10% in TiO2, 32% in CeO2, and within 5% of them in our other compounds that had both."], "members": [{"member": "n = 1", "r²SCAN+rVV10": 7.83, "one-shot HSE06": 8.57, "HSE06": 8.59}, {"member": "n = 2", "r²SCAN+rVV10": 7.61, "one-shot HSE06": 8.34, "HSE06": 8.38}], "agreement": {"margin": 0.05, "all methods": {"on_each_member's_sign": {"agree": 2, "disagree": 0}, "on_each_pair's_order": {"agree": 1, "disagree": 0}}, "one-shot HSE06 against r²SCAN+rVV10": {"on_each_member's_sign": {"agree": 2, "disagree": 0}, "on_each_pair's_order": {"agree": 1, "disagree": 0}, "mean_difference": 0.735, "mean_absolute_difference_as_percent_of_the_mean_size": 9.5, "mean_absolute_difference_in_changes_between_members_as_percent_of_their_mean_size": 4.5}, "HSE06 against r²SCAN+rVV10": {"on_each_member's_sign": {"agree": 2, "disagree": 0}, "on_each_pair's_order": {"agree": 1, "disagree": 0}, "mean_difference": 0.765, "mean_absolute_difference_as_percent_of_the_mean_size": 9.9, "mean_absolute_difference_in_changes_between_members_as_percent_of_their_mean_size": 4.5}}}, {"quantity": "the energy of the change from the bare film, against free HF at 0 K, in eV for each (HF taken up)", "methods_and_checks": ["Single points, in VASP unless another code is named, on r²SCAN+rVV10 structures that the learned potential PET-MAD searched, at 0 K with static nuclei. One-shot HSE06 is HSE06's energy and levels on r²SCAN+rVV10's orbitals, without self-consistency. It hasn't been checked against measurements. A search with twice the effort, from another seed, found a lower form, by over 0.02 J/m², in 3 of 34 films with an ending or moved ions that keep their phase. The largest gain was 0.09 J/m², or 8% of their mean surface energy. The records give the forms so found, but a film with no such start may have missed as much."], "members": [{"member": "n = 1", "r²SCAN+rVV10": -1.961, "r²SCAN": -1.864, "PBEsol": -1.749, "LDA": -2.149, "one-shot HSE06": -1.689, "HSE06": -1.696}, {"member": "n = 2", "r²SCAN+rVV10": -2.048, "r²SCAN": -1.937, "PBEsol": -1.819, "LDA": -2.23, "one-shot HSE06": -1.77, "HSE06": -1.775}], "agreement": {"margin": 0.03, "all methods": {"on_each_member's_sign": {"agree": 2, "disagree": 0}, "on_each_pair's_order": {"agree": 1, "disagree": 0}}, "r²SCAN against r²SCAN+rVV10": {"on_each_member's_sign": {"agree": 2, "disagree": 0}, "on_each_pair's_order": {"agree": 1, "disagree": 0}, "mean_difference": 0.104, "mean_absolute_difference_as_percent_of_the_mean_size": 5.2, "mean_absolute_difference_in_changes_between_members_as_percent_of_their_mean_size": 16.1}, "PBEsol against r²SCAN+rVV10": {"on_each_member's_sign": {"agree": 2, "disagree": 0}, "on_each_pair's_order": {"agree": 1, "disagree": 0}, "mean_difference": 0.221, "mean_absolute_difference_as_percent_of_the_mean_size": 11.0, "mean_absolute_difference_in_changes_between_members_as_percent_of_their_mean_size": 19.5}, "LDA against r²SCAN+rVV10": {"on_each_member's_sign": {"agree": 2, "disagree": 0}, "on_each_pair's_order": {"agree": 1, "disagree": 0}, "mean_difference": -0.185, "mean_absolute_difference_as_percent_of_the_mean_size": 9.2, "mean_absolute_difference_in_changes_between_members_as_percent_of_their_mean_size": 6.9}, "one-shot HSE06 against r²SCAN+rVV10": {"on_each_member's_sign": {"agree": 2, "disagree": 0}, "on_each_pair's_order": {"agree": 1, "disagree": 0}, "mean_difference": 0.275, "mean_absolute_difference_as_percent_of_the_mean_size": 13.7, "mean_absolute_difference_in_changes_between_members_as_percent_of_their_mean_size": 6.9}, "HSE06 against r²SCAN+rVV10": {"on_each_member's_sign": {"agree": 2, "disagree": 0}, "on_each_pair's_order": {"agree": 1, "disagree": 0}, "mean_difference": 0.269, "mean_absolute_difference_as_percent_of_the_mean_size": 13.4, "mean_absolute_difference_in_changes_between_members_as_percent_of_their_mean_size": 9.2}}}, {"quantity": "the mean surface stress, in N/m", "methods_and_checks": ["Single points, in VASP unless another code is named, on r²SCAN+rVV10 structures that the learned potential PET-MAD searched, at 0 K with static nuclei. One-shot HSE06 is HSE06's energy and levels on r²SCAN+rVV10's orbitals, without self-consistency. It hasn't been checked against measurements. A search with twice the effort, from another seed, found a lower form, by over 0.02 J/m², in 3 of 34 films with an ending or moved ions that keep their phase. The largest gain was 0.09 J/m², or 8% of their mean surface energy. The records give the forms so found, but a film with no such start may have missed as much."], "members": [{"member": "n = 1", "r²SCAN+rVV10": 1.28}, {"member": "n = 2", "r²SCAN+rVV10": -1.04}]}]}